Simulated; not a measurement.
{"case": "Mn in place of Al or In at the interface of In₀.₅Al₀.₅As on InP(001)", "method": "The results below are calculated by density functional theory, and not measured. Each follows the name of its functional. The learned potential PET-MAD relaxed 100 starting structures. From its lowest and displacements of the best, r²SCAN in our DFT code (PAW, 500 eV, Gaussian smearing of 0.1 eV) relaxed 21 to 0.02 eV/Å on a shifted 3×3 k-mesh, and gave the listed sites' values on 7×7. The cell keeps the clean superlattice's size. HSE06, also in our DFT code, ran on the whole cell at r²SCAN's structures. Its value is its difference from r²SCAN on 2×2, added to r²SCAN's. Taking that on 2×2 with another shift instead moves the energies and shifts that are given by up to 0.03 eV. Band edges are the bulk crystal's in the same functional, placed in the cell by the potential at its atoms. A site has spin only where a moment is given, but HSE06 also allows it on the others that have no wide gap. Nothing has spin–orbit coupling.", "check_against_measurements": "Eight partition energies, of B, P and As between Si or Ge and SiGe and of Be and Zn at junctions on GaAs and InP, were compared with values worked out from measured concentrations, after scaling to the measured alloy where that differed. r²SCAN had the preferred side right in all eight and missed them by 0.05 eV (root mean square), and HSE06 by 0.07 eV, against 0.12 eV for guessing no preference. Arsenic was tested only against Ge, and the values on Si are means over two ordered alloys, of which that with 25% Ge gave P no preference. No measurement tested the segregation energies to the interface itself, the shifts, the offsets, any interstitial, any other dopant or host, or any other sort of junction.", "numerical_checks": "In 13 cases at such junctions, r²SCAN single points in VASP came within 0.02 eV of our DFT code's for one segregation energy each and any shift, and a finer k-mesh moved those by up to 0.02 eV. A longer search found no lower site for that energy. In eight more, with Li, Na, Cu, Br, Tl, Pb, Sc and Cd, r²SCAN in VASP came within 0.03 eV.", "limits": "This is one ordered interface at 0 K, with one dopant atom in each cell. It has no steps, dislocations, vacancies, clusters or second phases, which can dominate a real sample, and nothing tests whether so much of the dopant would dissolve.", "interface": "Calculated figures here are r²SCAN's, unless another method is named. The cell is a coherent (001) superlattice of 28 Å of InP and 31 Å of In₀.₅Al₀.₅As, in the zinc-blende structure, at r²SCAN's lattice constant of InP (a = 5.907 Å). The In₀.₅Al₀.₅As is stretched by 0.4% in the plane. The In₀.₅Al₀.₅As is an ordered stand-in for the random alloy, in which every As has two In and two Al neighbours. Its cations have the CuAu order, along an axis in the interface's plane. At both interfaces the InP ends in In, which bonds to As. The atoms and the period were relaxed in r²SCAN from the ideal lattice's sites. No intermixed or stepped interface was tried, and there are no dislocations.", "definitions": "The segregation energy is that of the cell with Mn on the lowest site found at the interface, less that with it on the lowest found in one side's interior, both in place of Al or In. It is negative where the dopant prefers the interface, which reaches from about 4.0 Å under the boundary to 3.0 Å over it. The boundary is the height at which InP, below, meets In₀.₅Al₀.₅As. The energies in sites count from that lowest site at the interface. Every cell is neutral and has one dopant, so in an interior too the dopants form a sheet. Its carriers can pass to the other side, 1 to 2 nm away, so that reference isn't a bulk crystal's at a set Fermi level. The shift is the rise that the dopant gives to the bands of In₀.₅Al₀.₅As against those of InP, from the electrostatic potential at each side's deep atoms, followed along its slope to the boundary. Only one of the cell's two interfaces is doped. An offset is the edge of In₀.₅Al₀.₅As less that of InP. Sites that replace different atoms are compared at the chemical potentials that the crystals InP, InAs and AlAs set. It wasn't tried in place of P or As or as an interstitial, where it may lie lower.", "warnings": ["There is no value at a lower density, so how far the results are from a lone dopant's is untested."], "dopant_density_in_1e14_per_cm2": 1.43, "segregation_energy_eV": {"from the interior of InP": {"r2SCAN": -0.03, "HSE06": -0.03}, "from the interior of In₀.₅Al₀.₅As": {"r2SCAN": -0.01, "HSE06": 0.04}}, "band_offset_shift_eV": {"r2SCAN": null, "HSE06": null}, "lowest_site_at_the_interface": {"relaxed_in": "r2SCAN", "place": "the third atomic layer of InP", "sort": "in place of In", "height_over_the_boundary_A": -3.8, "neighbours": "4 P at 2.43 Å", "replaces_atom": 65, "moment_muB": {"r2SCAN": 4.0}}, "partition_energy_eV": {"inside In₀.₅Al₀.₅As less inside InP": {"r2SCAN": -0.02, "HSE06": -0.07}}, "band_offsets_eV": {"r2SCAN": {"clean": {"valence": 0.15, "conduction": 0.27}}, "HSE06": {"clean": {"valence": 0.19, "conduction": 0.25}}}, "sites": [{"relaxed_in": "r2SCAN", "place": "the interior of InP", "sort": "in place of In", "height_over_the_boundary_A": -15.6, "neighbours": "4 P at 2.43 Å", "replaces_atom": 33, "moment_muB": {"r2SCAN": 4.0}, "counts_as_the_interface": false, "energy_eV": {"r2SCAN": 0.03, "HSE06": 0.03}}, {"relaxed_in": "r2SCAN", "place": "the seventh atomic layer of InP", "sort": "in place of In", "height_over_the_boundary_A": -9.7, "neighbours": "4 P at 2.43 to 2.44 Å", "replaces_atom": 49, "moment_muB": {"r2SCAN": 4.0}, "counts_as_the_interface": false, "energy_eV": {"r2SCAN": 0.03}}, {"relaxed_in": "r2SCAN", "place": "the third atomic layer of InP", "sort": "in place of In", "height_over_the_boundary_A": -3.8, "neighbours": "4 P at 2.43 Å", "replaces_atom": 65, "moment_muB": {"r2SCAN": 4.0}, "counts_as_the_interface": true, "energy_eV": {"r2SCAN": 0.0, "HSE06": 0.0}, "band_offset_shift_eV": {"r2SCAN": null, "HSE06": null}}, {"relaxed_in": "r2SCAN", "place": "the first atomic layer of InP", "sort": "in place of In", "height_over_the_boundary_A": -0.8, "neighbours": "2 P at 2.42 Å and 2 As at 2.51 to 2.52 Å", "replaces_atom": 73, "moment_muB": {"r2SCAN": 4.0}, "counts_as_the_interface": true, "energy_eV": {"r2SCAN": 0.01, "HSE06": -0.01}, "band_offset_shift_eV": {"r2SCAN": null, "HSE06": null}}, {"relaxed_in": "r2SCAN", "place": "the first atomic layer of InP", "sort": "in place of In", "height_over_the_boundary_A": -0.8, "neighbours": "2 P at 2.43 Å and 2 As at 2.53 Å", "replaces_atom": 75, "moment_muB": {"r2SCAN": 4.0}, "counts_as_the_interface": true, "energy_eV": {"r2SCAN": 0.03}, "band_offset_shift_eV": {"r2SCAN": null}}, {"relaxed_in": "r2SCAN", "place": "the second atomic layer of In₀.₅Al₀.₅As", "sort": "in place of Al", "height_over_the_boundary_A": 2.3, "neighbours": "4 As at 2.49 to 2.50 Å", "replaces_atom": 83, "moment_muB": {"r2SCAN": 4.0}, "counts_as_the_interface": true, "energy_eV": {"r2SCAN": 0.03}, "band_offset_shift_eV": {"r2SCAN": null}}, {"relaxed_in": "r2SCAN", "place": "the interior of In₀.₅Al₀.₅As", "sort": "in place of In", "height_over_the_boundary_A": 14.0, "neighbours": "4 As at 2.51 Å", "replaces_atom": 113, "moment_muB": {"r2SCAN": 4.0}, "counts_as_the_interface": false, "energy_eV": {"r2SCAN": 0.1}}, {"relaxed_in": "r2SCAN", "place": "the interior of In₀.₅Al₀.₅As", "sort": "in place of Al", "height_over_the_boundary_A": 14.0, "neighbours": "4 As at 2.51 Å", "replaces_atom": 115, "moment_muB": {"r2SCAN": 4.0}, "counts_as_the_interface": false, "energy_eV": {"r2SCAN": 0.01, "HSE06": -0.04}}], "change_in_an_electrons_potential_energy": {"about": "In r²SCAN, with the dopant on that lowest site: the median over the other atoms in slices of 4 Å, against the deep atoms of InP.", "height_over_the_boundary_A": [-26, -22, -19, -14, -10, -6, -2, 2, 6, 10, 14, 18, 22, 26, 29], "eV": [-0.04, -0.03, -0.02, 0.0, 0.02, 0.09, 0.09, -0.01, -0.03, -0.05, -0.05, -0.06, -0.05, -0.05, -0.04]}, "why_null": ["For r²SCAN's shift, HSE06's shift and a shift in sites: the doped cell has a partly filled band or bent bands, so that the shift depends on where it's read."], "structures": {"about": "Cartesian positions in Å, both relaxed in r²SCAN. The doped one has the lowest site at the interface, and began from PET-MAD's relaxed structure. Atoms count from 1.", "cell": [[8.3534, 0.0, 0.0], [0.0, 8.3534, 0.0], [0.0, 0.0, 59.0332]], "boundary_z": 28.12, "clean": ["In 0.000 0.000 0.766", "In 4.176 4.177 0.767", "In 4.176 0.000 0.718", "In 0.000 4.177 0.719", "P 2.099 0.019 2.221", "P 6.276 4.196 2.221", "P 6.253 -0.020 2.221", "P 2.077 4.157 2.221", "In 2.088 2.088 3.719", "In 6.265 6.265 3.718", "In 2.088 6.265 3.680", "In 6.264 2.088 3.680", "P 4.185 2.090 5.176", "P 0.009 6.267 5.176", "P 4.167 6.262 5.176", "P -0.010 2.085 5.176", "In 0.000 -0.001 6.655", "In 4.176 4.176 6.655", "In 4.176 -0.001 6.650", "In 0.000 4.176 6.650", "P 2.089 0.001 8.129", "P 6.266 4.178 8.129", "P 6.264 -0.003 8.129", "P 2.087 4.174 8.129", "In 2.088 2.087 9.608", "In 6.265 6.264 9.608", "In 2.088 6.264 9.604", "In 6.265 2.088 9.604", "P 4.177 2.088 11.083", "P 0.001 6.264 11.083", "P 4.176 6.264 11.083", "P -0.001 2.087 11.083", "In 0.000 -0.001 12.560", "In 4.176 4.176 12.560", "In 4.176 -0.001 12.559", "In 0.000 4.176 12.560", "P 2.088 -0.001 14.036", "P 6.265 4.176 14.036", "P 6.265 -0.001 14.036", "P 2.088 4.176 14.036", "In 2.088 2.087 15.513", "In 6.265 6.264 15.513", "In 2.088 6.264 15.513", "In 6.265 2.087 15.513", "P 4.176 2.086 16.990", "P -0.001 6.263 16.990", "P 4.177 6.265 16.990", "P 0.000 2.088 16.990", "In 0.000 -0.001 18.464", "In 4.176 4.176 18.464", "In 4.176 -0.001 18.468", "In 0.000 4.176 18.468", "P 2.086 -0.002 19.943", "P 6.263 4.175 19.943", "P 6.267 0.000 19.943", "P 2.090 4.177 19.943", "In 2.088 2.088 21.418", "In 6.264 6.264 21.417", "In 2.088 6.264 21.422", "In 6.265 2.088 21.422", "P 4.174 2.079 22.897", "P -0.003 6.255 22.897", "P 4.179 6.274 22.897", "P 0.002 2.097 22.897", "In -0.001 0.000 24.354", "In 4.176 4.176 24.354", "In 4.176 0.000 24.392", "In -0.001 4.176 24.392", "P 2.068 -0.012 25.852", "P 6.245 4.165 25.852", "P 6.284 0.011 25.852", "P 2.107 4.188 25.852", "In 2.088 2.088 27.306", "In 6.265 6.265 27.306", "In 2.088 6.265 27.354", "In 6.265 2.089 27.354", "As 4.153 1.977 28.913", "As -0.024 6.154 28.913", "As 4.200 6.378 28.913", "As 0.023 2.201 28.913", "In -0.002 0.001 30.344", "In 4.175 4.177 30.344", "Al 4.175 0.001 30.388", "Al -0.001 4.178 30.387", "As 2.166 -0.110 31.831", "As 6.343 4.067 31.831", "As 6.185 0.112 31.831", "As 2.008 4.288 31.831", "In 2.087 2.089 33.275", "In 6.264 6.266 33.275", "Al 2.087 6.266 33.315", "Al 6.264 2.090 33.315", "As 4.255 1.998 34.761", "As 0.078 6.175 34.761", "As 4.096 6.358 34.762", "As -0.080 2.182 34.761", "In -0.001 0.002 36.224", "In 4.175 4.178 36.224", "Al 4.176 0.001 36.229", "Al -0.001 4.178 36.229", "As 2.175 -0.090 37.692", "As 6.352 4.086 37.692", "As 6.176 0.093 37.692", "As 1.999 4.270 37.692", "In 2.087 2.089 39.155", "In 6.264 6.266 39.155", "Al 2.087 6.266 39.159", "Al 6.264 2.089 39.159", "As 4.264 2.000 40.622", "As 0.087 6.177 40.622", "As 4.087 6.356 40.622", "As -0.089 2.179 40.622", "In -0.001 0.001 42.087", "In 4.175 4.178 42.088", "Al 4.176 0.002 42.088", "Al -0.001 4.178 42.088", "As 2.177 -0.088 43.553", "As 6.353 4.088 43.553", "As 6.175 0.091 43.553", "As 1.998 4.267 43.553", "In 2.087 2.090 45.018", "In 6.264 6.266 45.018", "Al 2.087 6.266 45.018", "Al 6.264 2.089 45.018", "As 4.265 2.001 46.483", "As 0.089 6.177 46.483", "As 4.086 6.354 46.484", "As -0.090 2.177 46.484", "In -0.001 0.000 47.951", "In 4.176 4.177 47.951", "Al 4.176 0.001 47.947", "Al -0.001 4.177 47.947", "As 2.179 -0.087 49.414", "As 6.356 4.089 49.414", "As 6.173 0.089 49.414", "As 1.996 4.266 49.414", "In 2.088 2.089 50.882", "In 6.264 6.266 50.881", "Al 2.088 6.266 50.877", "Al 6.264 2.089 50.877", "As 4.268 2.009 52.344", "As 0.091 6.186 52.344", "As 4.085 6.345 52.344", "As -0.092 2.168 52.344", "In 0.000 0.000 53.831", "In 4.176 4.177 53.831", "Al 4.176 0.000 53.791", "Al -0.001 4.177 53.791", "As 2.198 -0.079 55.275", "As 6.375 4.098 55.275", "As 6.154 0.079 55.275", "As 1.977 4.256 55.275", "In 2.088 2.089 56.762", "In 6.265 6.265 56.762", "Al 2.088 6.265 56.719", "Al 6.265 2.088 56.719", "As 4.288 2.112 58.193", "As 0.112 6.289 58.193", "As 4.064 6.241 58.193", "As -0.112 2.065 58.193"], "doped": ["In 0.004 -0.073 0.730", "In 4.181 4.104 0.730", "In 4.181 -0.073 0.682", "In 0.004 4.104 0.682", "P 2.104 -0.054 2.186", "P 6.281 4.123 2.186", "P 6.258 -0.092 2.186", "P 2.081 4.084 2.186", "In 2.093 2.016 3.687", "In 6.269 6.192 3.687", "In 2.093 6.192 3.649", "In 6.269 2.016 3.649", "P 4.190 2.018 5.147", "P 0.013 6.194 5.146", "P 4.172 6.189 5.147", "P -0.005 2.013 5.146", "In 0.004 -0.073 6.628", "In 4.181 4.103 6.630", "In 4.181 -0.073 6.624", "In 0.004 4.103 6.624", "P 2.093 -0.072 8.105", "P 6.271 4.105 8.106", "P 6.268 -0.076 8.105", "P 2.091 4.101 8.106", "In 2.092 2.014 9.588", "In 6.270 6.192 9.588", "In 2.092 6.192 9.584", "In 6.270 2.014 9.584", "P 4.182 2.013 11.063", "P 0.005 6.193 11.066", "P 4.180 6.192 11.063", "P 0.003 2.013 11.066", "In 0.004 -0.074 12.550", "In 4.181 4.102 12.541", "In 4.181 -0.074 12.544", "In 0.004 4.103 12.544", "P 2.095 -0.074 14.026", "P 6.267 4.102 14.020", "P 6.266 -0.075 14.026", "P 2.094 4.102 14.020", "In 2.096 2.017 15.504", "In 6.266 6.187 15.505", "In 2.096 6.188 15.504", "In 6.266 2.017 15.504", "P 4.181 2.020 16.988", "P 0.004 6.188 16.974", "P 4.180 6.185 16.988", "P 0.005 2.018 16.974", "In 0.004 -0.074 18.448", "In 4.181 4.102 18.484", "In 4.181 -0.074 18.463", "In 0.005 4.103 18.460", "P 2.086 -0.076 19.925", "P 6.281 4.103 19.948", "P 6.276 -0.073 19.926", "P 2.081 4.101 19.949", "In 2.059 2.000 21.424", "In 6.303 6.203 21.423", "In 2.065 6.201 21.426", "In 6.298 2.004 21.424", "P 4.178 2.001 22.856", "P 0.006 6.273 22.940", "P 4.185 6.204 22.857", "P 0.002 1.934 22.941", "Mn 0.005 -0.073 24.308", "In 4.182 4.103 24.302", "In 4.181 -0.073 24.357", "In 0.006 4.104 24.309", "P 1.988 -0.088 25.713", "P 6.258 4.096 25.786", "P 6.374 -0.056 25.713", "P 2.106 4.112 25.787", "In 2.082 1.985 27.195", "In 6.286 6.222 27.195", "In 2.086 6.217 27.243", "In 6.282 1.992 27.244", "As 4.159 1.895 28.806", "As -0.016 6.087 28.826", "As 4.209 6.315 28.806", "As 0.030 2.126 28.826", "In 0.006 -0.070 30.255", "In 4.185 4.105 30.226", "Al 4.182 -0.072 30.292", "Al 0.007 4.106 30.291", "As 2.175 -0.181 31.743", "As 6.345 3.996 31.734", "As 6.191 0.039 31.743", "As 2.023 4.216 31.733", "In 2.099 2.020 33.182", "In 6.269 6.192 33.183", "Al 2.099 6.193 33.224", "Al 6.268 2.019 33.224", "As 4.263 1.927 34.677", "As 0.087 6.101 34.670", "As 4.105 6.284 34.678", "As -0.072 2.111 34.670", "In 0.007 -0.071 36.134", "In 4.184 4.105 36.143", "Al 4.183 -0.071 36.145", "Al 0.007 4.106 36.143", "As 2.181 -0.163 37.609", "As 6.361 4.014 37.611", "As 6.186 0.020 37.609", "As 2.006 4.197 37.611", "In 2.093 2.016 39.076", "In 6.272 6.194 39.076", "Al 2.094 6.194 39.080", "Al 6.272 2.017 39.081", "As 4.271 1.927 40.546", "As 0.094 6.104 40.548", "As 4.095 6.283 40.546", "As -0.082 2.105 40.548", "In 0.005 -0.072 42.016", "In 4.182 4.105 42.014", "Al 4.182 -0.072 42.015", "Al 0.005 4.105 42.016", "As 2.183 -0.161 43.483", "As 6.359 4.015 43.483", "As 6.180 0.017 43.483", "As 2.004 4.194 43.483", "In 2.093 2.016 44.952", "In 6.269 6.193 44.952", "Al 2.093 6.193 44.952", "Al 6.269 2.016 44.952", "As 4.271 1.928 46.420", "As 0.094 6.105 46.420", "As 4.092 6.281 46.420", "As -0.085 2.104 46.420", "In 0.004 -0.072 47.891", "In 4.181 4.104 47.891", "Al 4.181 -0.072 47.886", "Al 0.004 4.104 47.886", "As 2.184 -0.160 49.356", "As 6.361 4.017 49.356", "As 6.178 0.016 49.356", "As 2.001 4.192 49.356", "In 2.093 2.016 50.827", "In 6.269 6.193 50.827", "Al 2.092 6.193 50.822", "Al 6.269 2.016 50.822", "As 4.273 1.937 52.292", "As 0.096 6.114 52.293", "As 4.089 6.272 52.292", "As -0.088 2.095 52.292", "In 0.004 -0.072 53.783", "In 4.181 4.104 53.783", "Al 4.181 -0.072 53.742", "Al 0.004 4.104 53.742", "As 2.203 -0.151 55.229", "As 6.380 4.026 55.229", "As 6.159 0.006 55.229", "As 1.982 4.183 55.229", "In 2.093 2.016 56.719", "In 6.269 6.193 56.719", "Al 2.092 6.193 56.675", "Al 6.269 2.016 56.675", "As 4.293 2.040 58.153", "As 0.116 6.216 58.153", "As 4.069 6.169 58.153", "As -0.108 1.992 58.153"]}, "run_times": ["r²SCAN relaxation in our DFT code (160 atoms): 196 s on 16 vCPUs (AMD EPYC).", "search of the dopant's sites with the learned potential PET-MAD (160 atoms): 180 s on 16 vCPUs (Intel Xeon).", "r²SCAN relaxation in our DFT code, 21 runs (160 atoms): 326 to 777 s each on 32 vCPUs (AMD EPYC).", "r²SCAN single point in our DFT code, 12 runs (2 to 160 atoms): 5 to 234 s each on 16 vCPUs (AMD EPYC).", "r²SCAN single point in our DFT code, 8 runs (160 atoms): 449 to 926 s each on 60 vCPUs (AMD EPYC, Intel Xeon).", "r²SCAN single point in our DFT code (160 atoms): 396 s on 32 vCPUs (AMD EPYC).", "HSE06 single point in our DFT code, 2 runs (160 atoms): 152 to 168 s each on 32 vCPUs (AMD EPYC).", "HSE06 single point in our DFT code, 8 runs (160 atoms): 302 to 843 s each on 60 vCPUs (Intel Xeon).", "HSE06 single point in our DFT code, 2 runs (2 atoms): 9 to 10 s each on 16 vCPUs (AMD EPYC).", "run in our DFT code that needed a larger machine (160 atoms): 786 s on 60 vCPUs (Intel Xeon).", "r²SCAN band edges of a bulk crystal in our DFT code, 4 runs (2 to 8 atoms): 5 to 17 s each on 16 vCPUs (AMD EPYC).", "HSE06 band edges of a bulk crystal in our DFT code, 2 runs (2 to 8 atoms): 9 to 32 s each on 16 vCPUs (AMD EPYC)."]}